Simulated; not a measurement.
{"formula": "PtC10N2H8Cl2F2", "space_group": "P-1", "property": "band gap", "method": {"name": "HSE06, without phonons or spin–orbit coupling, but for the values that name the coupling", "program": "dft", "known_error": ""}, "notes": ["If this gap lies between the filled and the empty d levels of Pt, excitations within that shell can absorb light far below it.", "HSE06's band edges were sought on its k-mesh, at points where the ground state's bands lie at or near their edges, and where its own levels pointed to a narrower gap. So a place that symmetry doesn't fix is usually taken from those bands, and is only rough.", "The change that spin–orbit coupling makes to the gap is from HSE06 made self-consistent with it.", "Coordinates of k are in the reciprocal axes of the conventional cell."], "structure": {"cell": {"a": 6.728, "b": 7.017, "c": 7.482, "alpha": 64.28, "beta": 63.52, "gamma": 80.8}, "sites": [["N", "2i", 0.1532, 0.2441, 0.7114], ["H", "2i", 0.0043, 0.4656, 0.8398], ["H", "2i", 0.1833, 0.7739, 0.4868], ["H", "2i", 0.3134, 0.0448, 0.5545], ["H", "2i", 0.4565, 0.7116, 0.1545], ["Pt", "1a", 0, 0, 0], ["C", "2i", 0.1183, 0.4446, 0.6931], ["C", "2i", 0.2219, 0.6152, 0.4957], ["C", "2i", 0.2933, 0.2076, 0.5349], ["C", "2i", 0.3698, 0.5823, 0.3113], ["C", "2i", 0.4047, 0.3742, 0.3371], ["Cl", "2i", 0.1342, 0.1307, 0.1613], ["F", "2i", 0.4482, 0.672, 0.8299]], "relaxed_in": "r²SCAN+rVV10", "starting_structure": "a measured one from the Crystallography Open Database"}, "values": {"band_gap_eV": 3.68, "gap_type": "indirect", "valence_top_at": "zone-boundary point k = (0.5, 0.5, 0.5)", "conduction_bottom_at": "near k = (0.55, −0.39, 0.15)", "least_direct_gap_eV": 3.71, "least_direct_gap_at": "zone-boundary point k = (0.5, −0.5, 0)", "band_gap_with_spin_orbit_eV": 3.48, "gap_type_with_spin_orbit": "indirect, but nearly direct", "least_direct_gap_with_spin_orbit_eV": 3.51}, "ground_state": {"method": "r²SCAN+rVV10", "program": "dft", "energy_above_hull_meV_per_atom": 280, "band_gap_eV": 2.6, "band_gap_with_spin_orbit_eV": 2.42, "magnetic_order": "none"}, "run_times": {"this_property": ["HSE06 single point with band energies, 2 runs (25 atoms): 20 s (16 k-points, bands at 2 k-points) and 39 s (36 k-points, bands at 7 k-points) on 16 vCPUs (Intel Xeon).", "HSE06+SOC single point with band energies (25 atoms, 16 k-points, bands at 2 k-points): 1.9 min on 16 vCPUs (Intel Xeon).", "Together these used 46 vCPU-minutes."]}}